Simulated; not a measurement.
{"formula": "C7H8N2O8", "space_group": "P-1", "property": "Bader charges", "method": {"name": "r²SCAN+rVV10, with Bader's analysis of the density", "program": "our DFT code", "known_error": "In our tests on over 100 crystals, our DFT code's and VASP's mean charges of an element differed by 0.01 e in the median, and by about 0.3 e at most, in perchlorates, where our DFT code's match a calculation with all the electrons."}, "notes": ["Sites are numbered by element in the order of the structure's list, and are given only where an element's atoms differ by 0.05 e or more.", "A Bader charge is not an oxidation state: in a salt it's usually smaller, and in an alloy it also counts how the atoms share the space.", "Our own script averages the atoms' charges, and gives any maximum of the density on a bond between two like atoms of a non-metal or metalloid to those atoms.", "The remaining notes are on the crystal's structure and ground state.", "In a crystal of molecules, the gap in r²SCAN+rVV10 was typically 35 to 45% narrower than by G₀W₀ in our tests."], "structure": {"cell": {"a": 5.095, "b": 6.6, "c": 13.598, "alpha": 93.45, "beta": 91.92, "gamma": 103.39}, "sites": [["C", "2i", 0.0543, 0.2499, 0.4093], ["C", "2i", 0.0838, 0.6201, 0.1131], ["C", "2i", 0.1185, 0.2564, 0.3019], ["C", "2i", 0.1506, 0.4453, 0.1663], ["C", "2i", 0.2777, 0.1327, 0.2582], ["C", "2i", 0.3235, 0.3315, 0.1255], ["C", "2i", 0.3382, 0.9504, 0.3076], ["H", "2i", 0.1514, 0.1846, 0.8853], ["H", "2i", 0.2005, 0.9106, 0.9746], ["H", "2i", 0.2242, 0.8268, 0.5017], ["H", "2i", 0.2031, 0.4566, 0.6957], ["H", "2i", 0.3094, 0.3934, 0.5933], ["H", "2i", 0.3774, 0.9628, 0.8836], ["H", "2i", 0.414, 0.3662, 0.0557], ["H", "2i", 0.4332, 0.2602, 0.7011], ["O", "2i", 0.1126, 0.3098, 0.8495], ["O", "2i", 0.2005, 0.824, 0.5739], ["O", "2i", 0.21, 0.6863, 0.0421], ["O", "2i", 0.235, 0.3241, 0.4707], ["O", "2i", 0.2283, -0.0003, 0.9194], ["O", "2i", 0.2238, 0.8936, 0.3828], ["O", "2i", 0.3594, 0.4224, 0.6638], ["O", "2i", 0.4912, 0.1329, 0.7381], ["N", "2i", 0.0482, 0.407, 0.2541], ["N", "2i", 0.3795, 0.1729, 0.1707]], "relaxed_in": "r²SCAN+rVV10", "starting_structure": "a measured one from the Crystallography Open Database"}, "values": {"mean_charges_e": {"C": 1.1, "H": 0.59, "O": -1.24, "N": -1.27}, "charges_of_unlike_sites_e": {"C1": 1.77, "C2": 1.74, "C3": 0.63, "C4": 0.59, "C5": 0.62, "C6": 0.61, "C7": 1.77, "H1": 0.68, "H2": 0.64, "H3": 0.67, "H4": 0.63, "H5": 0.65, "H6": 0.64, "H7": 0.14, "H8": 0.67, "O1": -1.24, "O2": -1.21, "O3": -1.24, "O4": -1.22, "O5": -1.27, "O6": -1.25, "O7": -1.25, "O8": -1.24}, "mean_basin_volumes_Å3": {"C": 6.4, "H": 2.0, "O": 16.6, "N": 13.9}}, "ground_state": {"method": "r²SCAN+rVV10", "program": "our DFT code", "energy_above_hull_meV_per_atom": 161, "magnetic_order": "none"}, "notes_on_the_results": {"notes": ["The remaining notes are on the crystal's structure and ground state.", "Its volume ends 6% smaller than in the measured structure from which it began. The calculation leaves out thermal and zero-point expansion."]}, "run_times": {"this_property": ["Our DFT code, r²SCAN+rVV10 single point with Bader charges (50 atoms, 100 k-points): 23 s on 16 vCPUs (AMD EPYC)."]}}